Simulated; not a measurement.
{"formula": "Ni5Pt2Cu2", "space_group": "C2/m", "property": "relaxed structure and formation energy", "method": {"name": "r²SCAN", "program": "dft", "known_error": "On magnetic metals in our tests, it missed measured formation enthalpies by 0.08 eV per atom and volumes by 2% on average. Its competing phases and elements may have used any of our builds. Put on one zero, their energies agreed within 0.13 meV per atom in nine of ten, but about one magnetic run in fifty ended in another state."}, "notes": ["A learned potential took the relaxation's first steps, and DFT finished it. No distortion of lower symmetry was looked for, except any that an order of spins or orbitals brings, so the crystal may be unstable against one.", "The values with spin–orbit coupling rest on a further run, with no atom moved and the spins started along c. All the others leave it out.", "The hull is built from a list of measured and predicted phases of these elements, in the same method. Most of those were relaxed by a learned potential and then loosely by DFT, which in a few left the potential's cell as it was.", "In our tests the cohesive energies of 22 transition metals missed by 0.4 eV per atom on average, and a compound carries its elements' errors in proportion.", "The states at the Fermi level are averaged over about 0.1 eV.", "A label such as Ni1 counts that element's sites, in the structure's order.", "The formation energy is relative to ferromagnetic fcc Ni, fcc Pt and fcc Cu.", "Our list of phases has no other structure of this formula, so none was compared.", "r²SCAN can give a metal moments that are too large, or that the real one lacks, and can choose the wrong order."], "structure": {"cell": {"a": 10.861, "b": 3.619, "c": 5.745, "beta": 107.93}, "sites": [["Ni", "2a", 0, 0, 0], ["Ni", "4i", 0.2179, 0, 0.3177], ["Ni", "4i", 0.3354, 0, 1.0001], ["Pt", "4i", 0.1168, 0, 0.6717], ["Cu", "4i", 0.4411, 0, 0.6749]], "relaxed_in": "r²SCAN", "before_relaxation": {"source": "a calculated one from the Alexandria database", "space_group": "C2/m", "cell": {"a": 10.985, "b": 3.656, "c": 5.797, "beta": 108.16}, "sites": [["Ni", "2a", 0, 0, 0], ["Ni", "4i", 0.2185, 0, 0.3223], ["Ni", "4i", 0.3349, 0, 0.9984], ["Pt", "4i", 0.1163, 0, 0.6731], ["Cu", "4i", 0.4412, 0, 0.6741]]}}, "values": {"formation_energy_eV_per_atom": -0.045, "energy_above_hull_meV_per_atom": 55, "cohesive_energy_eV_per_atom": 4.76, "band_gap_eV": 0.0, "states_at_fermi_level_per_eV_per_atom": 0.94, "unenhanced_sommerfeld_coefficient_mJ_per_K2_per_mol_of_atoms": 2.21, "density_g_per_cm3": 12.53, "volume_Å3_per_atom": 11.94, "magnetic_order": "ferromagnetic", "kind_of_order_is_decided_in_this_method": true, "net_moment_μB_per_formula_unit": 4.28, "formation_energy_with_spin_orbit_eV_per_atom": -0.042, "band_gap_with_spin_orbit_eV": 0.0, "states_at_fermi_level_with_spin_orbit_per_eV_per_atom": 0.98, "dimensions_of_bonding": 3, "is_polar": false, "nearest_neighbours_Å": {"Ni–Cu": 2.48, "Ni–Ni": 2.5, "Ni–Pt": 2.54}, "neighbours": {"Ni1": "6 Ni (2 at 2.50 and 4 at 2.54 Å), 4 Cu at 2.54 Å and 2 Pt at 2.58 Å [cuboctahedron]", "Ni2": "6 Ni at 2.50 to 2.69 Å, 3 Cu (2 at 2.51 and 1 at 2.65 Å) and 3 Pt (2 at 2.54 and 1 at 2.59 Å) [cuboctahedron]", "Ni3": "2 Cu at 2.48 and 2.57 Å, 7 Ni at 2.51 to 2.59 Å and 3 Pt (1 at 2.54 and 2 at 2.55 Å) [cuboctahedron]", "Pt": "7 Ni at 2.54 to 2.59 Å, 4 Cu (2 at 2.62 and 2 at 2.63 Å) and 1 Pt at 2.69 Å [cuboctahedron]", "Cu": "7 Ni at 2.48 to 2.65 Å, 4 Pt (2 at 2.62 and 2 at 2.63 Å) and 1 Cu at 2.69 Å [cuboctahedron]"}, "lowest_mixture_of_other_formulas": [{"formula": "Ni3Pt", "space_group": "Pm-3m", "share_of_atoms": 0.593, "formation_energy_eV_per_atom": -0.09, "structure_is_from": "the Materials Project"}, {"formula": "PtCu3", "space_group": "Pm-3m", "share_of_atoms": 0.296, "formation_energy_eV_per_atom": -0.158, "structure_is_from": "the Materials Project"}, {"formula": "Ni", "share_of_atoms": 0.111}], "energy_above_that_mixture_meV_per_atom": 55}, "run_times": {"relaxation_and_ground_state": ["The learned potential PET-OMat, first guess at the structure, which DFT may not use (9 atoms): 6 s on 4 vCPUs (AMD EPYC).", "r²SCAN single point, 2 runs (9 atoms): 16 s (432 k-points, light settings) and 24 s (100 k-points, spin-polarised) on 4 vCPUs (Intel Xeon).", "r²SCAN single point, 30 runs (spin-polarised): from 11 s (9 atoms, 432 k-points, light settings) to 2.1 min (18 atoms, 256 k-points, light settings) on 16 vCPUs, summing to 22 min.", "r²SCAN relaxation, 3 runs (spin-polarised): from 13 s (9 atoms, 360 k-points, 6 steps) to 43 s (18 atoms, 180 k-points, 4 steps) on 16 vCPUs, summing to 91 s.", "r²SCAN single point (18 atoms, 216 k-points, spin-polarised, light settings): 2.8 min on 16 vCPUs (Intel Xeon).", "r²SCAN single point with band energies, 2 runs (9 atoms, 900 k-points, spin-polarised): 20 s (bands at 275 k-points) and 75 s (bands at 276 k-points) on 16 vCPUs.", "r²SCAN single point with density of states (9 atoms, 225 k-points, 1,800-point k-mesh for the density of states, spin-polarised): 15 s on 16 vCPUs (AMD EPYC).", "r²SCAN+SOC single point with density of states (9 atoms, 225 k-points, 1,800-point k-mesh for the density of states): 2.9 min on 16 vCPUs (Intel Xeon).", "Together these used 8.4 vCPU-hours."]}}